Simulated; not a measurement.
{"series": "A molecule parts over two of the surface's atoms (the etchant: HCl; the surface: hydroxylated MgO(111), with 13.1 bridging OH per nm²; the atoms to which its halves are drawn: Mg and OH)", "what_changes": "the proton's relay", "about": "These values are gathered from the members' own records, and the series may have further members that aren't given here. A pair of members is compared in the methods that have both. The methods disagree on it if two put it in opposite orders, each by more than any stated margin, and it's otherwise too close to tell if one is within that margin. Signs are counted likewise. A percentage is null where the mean size is within the margin. Agreement between methods doesn't show that they're right.", "quantities": [{"quantity": "the barrier from the lowest earlier minimum on the surface to the saddle, in eV", "methods_and_checks": ["Plane-wave PAW DFT on slabs in VASP 6.6.1, with no zero-point terms. A learned potential proposed the structures, r²SCAN+rVV10 converged them, and any other method is a single point on those. This sort of step hasn't been checked against measurements. Where 17 saddles from the same search were set against experiments, mostly for small molecules on silicon and metals, r²SCAN+rVV10's energy from the gas was off by 0.38 eV on average (70% of their mean size), and too low in 16. These checks, and any counts of repeated searches, are from calculations in our DFT code, another code. The quickest 26 of 28 steps that were searched afresh in both codes had the same sort of outcome, though in one a search found only a part of the path. Their r²SCAN+rVV10 barriers and other energies differed by a mean 0.018 eV (under 2%), and by at most 0.05 eV but for two reaction energies (0.13 and 0.28 eV), whose searches probably found different products. The other 2 weren't compared. RPBE has no dispersion term, so can put a state that dispersion binds, as it does a large adsorbed molecule, far too high. The methods' agreement is therefore also counted without it."], "members": [{"member": "H₂O", "note": "Its own record lists a doubt. Its path starts with one bond already parted, for which no saddle was located. Its saddle is very loose, or another motion's.", "r²SCAN+rVV10": 0.98, "HSE06-D3(BJ)": 0.87, "rev-vdW-DF2": 0.82, "RPBE": 0.41}, {"member": "none", "note": "Its own record lists a doubt. Its path starts with one bond already parted, for which no saddle was located. Its saddle is very loose, or another motion's.", "r²SCAN+rVV10": 0.98, "HSE06-D3(BJ)": 0.85, "rev-vdW-DF2": 0.78, "RPBE": 0.34}], "agreement": {"margin": 0.03, "all methods but RPBE": {"on_each_member's_sign": {"agree": 2, "disagree": 0}, "on_each_pair's_order": {"agree": 0, "disagree": 0, "too_close_to_tell": 1}}, "all methods": {"on_each_member's_sign": {"agree": 2, "disagree": 0}, "on_each_pair's_order": {"agree": 0, "disagree": 0, "too_close_to_tell": 1}}, "HSE06-D3(BJ) against r²SCAN+rVV10": {"on_each_member's_sign": {"agree": 2, "disagree": 0}, "on_each_pair's_order": {"agree": 0, "disagree": 0, "too_close_to_tell": 1}, "mean_difference": -0.12, "mean_absolute_difference_as_percent_of_the_mean_size": 12.2, "mean_absolute_difference_in_changes_between_members_as_percent_of_their_mean_size": null}, "rev-vdW-DF2 against r²SCAN+rVV10": {"on_each_member's_sign": {"agree": 2, "disagree": 0}, "on_each_pair's_order": {"agree": 0, "disagree": 0, "too_close_to_tell": 1}, "mean_difference": -0.18, "mean_absolute_difference_as_percent_of_the_mean_size": 18.4, "mean_absolute_difference_in_changes_between_members_as_percent_of_their_mean_size": null}, "RPBE against r²SCAN+rVV10": {"on_each_member's_sign": {"agree": 2, "disagree": 0}, "on_each_pair's_order": {"agree": 0, "disagree": 0, "too_close_to_tell": 1}, "mean_difference": -0.605, "mean_absolute_difference_as_percent_of_the_mean_size": 61.7, "mean_absolute_difference_in_changes_between_members_as_percent_of_their_mean_size": null}}}, {"quantity": "the largest rise on the whole way from the reactants to the products, any desorption included, in eV", "methods_and_checks": ["Plane-wave PAW DFT on slabs in VASP 6.6.1, with no zero-point terms. A learned potential proposed the structures, r²SCAN+rVV10 converged them, and any other method is a single point on those. This sort of step hasn't been checked against measurements. Where 17 saddles from the same search were set against experiments, mostly for small molecules on silicon and metals, r²SCAN+rVV10's energy from the gas was off by 0.38 eV on average (70% of their mean size), and too low in 16. These checks, and any counts of repeated searches, are from calculations in our DFT code, another code. The quickest 26 of 28 steps that were searched afresh in both codes had the same sort of outcome, though in one a search found only a part of the path. Their r²SCAN+rVV10 barriers and other energies differed by a mean 0.018 eV (under 2%), and by at most 0.05 eV but for two reaction energies (0.13 and 0.28 eV), whose searches probably found different products. The other 2 weren't compared. RPBE has no dispersion term, so can put a state that dispersion binds, as it does a large adsorbed molecule, far too high. The methods' agreement is therefore also counted without it."], "members": [{"member": "H₂O", "note": "Its own record lists a doubt. Its path starts with one bond already parted, for which no saddle was located. It includes the relay's own desorption.", "r²SCAN+rVV10": 1.47, "HSE06-D3(BJ)": 1.34, "rev-vdW-DF2": 1.37, "RPBE": 0.8}, {"member": "none", "note": "Its own record lists a doubt. Its path starts with one bond already parted, for which no saddle was located. Its saddle is very loose, or another motion's.", "r²SCAN+rVV10": 0.98, "HSE06-D3(BJ)": 0.85, "rev-vdW-DF2": 0.78, "RPBE": 0.4}], "agreement": {"margin": 0.03, "all methods but RPBE": {"on_each_member's_sign": {"agree": 2, "disagree": 0}, "on_each_pair's_order": {"agree": 1, "disagree": 0}}, "all methods": {"on_each_member's_sign": {"agree": 2, "disagree": 0}, "on_each_pair's_order": {"agree": 1, "disagree": 0}}, "HSE06-D3(BJ) against r²SCAN+rVV10": {"on_each_member's_sign": {"agree": 2, "disagree": 0}, "on_each_pair's_order": {"agree": 1, "disagree": 0}, "mean_difference": -0.13, "mean_absolute_difference_as_percent_of_the_mean_size": 10.6, "mean_absolute_difference_in_changes_between_members_as_percent_of_their_mean_size": 0.0}, "rev-vdW-DF2 against r²SCAN+rVV10": {"on_each_member's_sign": {"agree": 2, "disagree": 0}, "on_each_pair's_order": {"agree": 1, "disagree": 0}, "mean_difference": -0.15, "mean_absolute_difference_as_percent_of_the_mean_size": 12.2, "mean_absolute_difference_in_changes_between_members_as_percent_of_their_mean_size": 20.4}, "RPBE against r²SCAN+rVV10": {"on_each_member's_sign": {"agree": 2, "disagree": 0}, "on_each_pair's_order": {"agree": 1, "disagree": 0}, "mean_difference": -0.625, "mean_absolute_difference_as_percent_of_the_mean_size": 51.0, "mean_absolute_difference_in_changes_between_members_as_percent_of_their_mean_size": 18.4}}}, {"quantity": "the saddle's energy from the gas, in eV", "methods_and_checks": ["Plane-wave PAW DFT on slabs in VASP 6.6.1, with no zero-point terms. A learned potential proposed the structures, r²SCAN+rVV10 converged them, and any other method is a single point on those. This sort of step hasn't been checked against measurements. Where 17 saddles from the same search were set against experiments, mostly for small molecules on silicon and metals, r²SCAN+rVV10's energy from the gas was off by 0.38 eV on average (70% of their mean size), and too low in 16. These checks, and any counts of repeated searches, are from calculations in our DFT code, another code. The quickest 26 of 28 steps that were searched afresh in both codes had the same sort of outcome, though in one a search found only a part of the path. Their r²SCAN+rVV10 barriers and other energies differed by a mean 0.018 eV (under 2%), and by at most 0.05 eV but for two reaction energies (0.13 and 0.28 eV), whose searches probably found different products. The other 2 weren't compared. RPBE has no dispersion term, so can put a state that dispersion binds, as it does a large adsorbed molecule, far too high. The methods' agreement is therefore also counted without it."], "members": [{"member": "H₂O", "note": "Its own record lists a doubt. Its path starts with one bond already parted, for which no saddle was located. Its saddle is very loose, or another motion's.", "r²SCAN+rVV10": -0.85, "HSE06-D3(BJ)": -1.02, "rev-vdW-DF2": -0.89, "RPBE": -0.64}, {"member": "none", "note": "Its own record lists a doubt. Its path starts with one bond already parted, for which no saddle was located. Its saddle is very loose, or another motion's.", "r²SCAN+rVV10": -0.12, "HSE06-D3(BJ)": -0.34, "rev-vdW-DF2": -0.26, "RPBE": -0.31}], "agreement": {"margin": 0.03, "all methods but RPBE": {"on_each_member's_sign": {"agree": 2, "disagree": 0}, "on_each_pair's_order": {"agree": 1, "disagree": 0}}, "all methods": {"on_each_member's_sign": {"agree": 2, "disagree": 0}, "on_each_pair's_order": {"agree": 1, "disagree": 0}}, "HSE06-D3(BJ) against r²SCAN+rVV10": {"on_each_member's_sign": {"agree": 2, "disagree": 0}, "on_each_pair's_order": {"agree": 1, "disagree": 0}, "mean_difference": -0.195, "mean_absolute_difference_as_percent_of_the_mean_size": 40.2, "mean_absolute_difference_in_changes_between_members_as_percent_of_their_mean_size": 6.8}, "rev-vdW-DF2 against r²SCAN+rVV10": {"on_each_member's_sign": {"agree": 2, "disagree": 0}, "on_each_pair's_order": {"agree": 1, "disagree": 0}, "mean_difference": -0.09, "mean_absolute_difference_as_percent_of_the_mean_size": 18.6, "mean_absolute_difference_in_changes_between_members_as_percent_of_their_mean_size": 13.7}, "RPBE against r²SCAN+rVV10": {"on_each_member's_sign": {"agree": 2, "disagree": 0}, "on_each_pair's_order": {"agree": 1, "disagree": 0}, "mean_difference": 0.01, "mean_absolute_difference_as_percent_of_the_mean_size": 41.2, "mean_absolute_difference_in_changes_between_members_as_percent_of_their_mean_size": 54.8}}}, {"quantity": "the reaction energy, in eV", "methods_and_checks": ["Plane-wave PAW DFT on slabs in VASP 6.6.1, with no zero-point terms. A learned potential proposed the structures, r²SCAN+rVV10 converged them, and any other method is a single point on those. This sort of step hasn't been checked against measurements. Where 17 saddles from the same search were set against experiments, mostly for small molecules on silicon and metals, r²SCAN+rVV10's energy from the gas was off by 0.38 eV on average (70% of their mean size), and too low in 16. These checks, and any counts of repeated searches, are from calculations in our DFT code, another code. The quickest 26 of 28 steps that were searched afresh in both codes had the same sort of outcome, though in one a search found only a part of the path. Their r²SCAN+rVV10 barriers and other energies differed by a mean 0.018 eV (under 2%), and by at most 0.05 eV but for two reaction energies (0.13 and 0.28 eV), whose searches probably found different products. The other 2 weren't compared. RPBE has no dispersion term, so can put a state that dispersion binds, as it does a large adsorbed molecule, far too high. The methods' agreement is therefore also counted without it. A relay comes back unchanged, so it can't change this energy. Any differences here only show which forms of the surface and the product each case's search found."], "members": [{"member": "H₂O", "note": "Its own record lists a doubt.", "r²SCAN+rVV10": -0.37, "HSE06-D3(BJ)": -0.55, "rev-vdW-DF2": -0.34, "RPBE": -0.25}, {"member": "none", "note": "Its own record lists a doubt.", "r²SCAN+rVV10": -0.37, "HSE06-D3(BJ)": -0.55, "rev-vdW-DF2": -0.34, "RPBE": -0.25}], "agreement": {"margin": 0.03, "all methods but RPBE": {"on_each_member's_sign": {"agree": 2, "disagree": 0}, "on_each_pair's_order": {"agree": 0, "disagree": 0, "too_close_to_tell": 1}}, "all methods": {"on_each_member's_sign": {"agree": 2, "disagree": 0}, "on_each_pair's_order": {"agree": 0, "disagree": 0, "too_close_to_tell": 1}}, "HSE06-D3(BJ) against r²SCAN+rVV10": {"on_each_member's_sign": {"agree": 2, "disagree": 0}, "on_each_pair's_order": {"agree": 0, "disagree": 0, "too_close_to_tell": 1}, "mean_difference": -0.18, "mean_absolute_difference_as_percent_of_the_mean_size": 48.6, "mean_absolute_difference_in_changes_between_members_as_percent_of_their_mean_size": null}, "rev-vdW-DF2 against r²SCAN+rVV10": {"on_each_member's_sign": {"agree": 2, "disagree": 0}, "on_each_pair's_order": {"agree": 0, "disagree": 0, "too_close_to_tell": 1}, "mean_difference": 0.03, "mean_absolute_difference_as_percent_of_the_mean_size": 8.1, "mean_absolute_difference_in_changes_between_members_as_percent_of_their_mean_size": null}, "RPBE against r²SCAN+rVV10": {"on_each_member's_sign": {"agree": 2, "disagree": 0}, "on_each_pair's_order": {"agree": 0, "disagree": 0, "too_close_to_tell": 1}, "mean_difference": 0.12, "mean_absolute_difference_as_percent_of_the_mean_size": 32.4, "mean_absolute_difference_in_changes_between_members_as_percent_of_their_mean_size": null}}}]}